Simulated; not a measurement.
{"formula": "TaMoN", "space_group": "P4/nmm", "property": "a calculation that gave no result", "of": {"calculation": "a search for hops in a learned potential", "settings": {"ion": "N", "by": "interstitial"}}, "method": {"name": "a search for hops in a learned potential, for the crystal as relaxed in r²SCAN", "program": "UPET 0.3.1, and the DFT code"}, "structure": {"origin_choice": 2, "cell": {"a": 3.077, "c": 7.813}, "sites": [["Ta", "2c", 0.25, 0.25, 0.1663], ["Mo", "2c", 0.25, 0.25, 0.597], ["N", "2c", 0.25, 0.25, 0.8768]], "relaxed_in": "r²SCAN", "starting_structure": "a measured one from the Crystallography Open Database"}, "ground_state": {"method": "r²SCAN", "program": "dft", "energy_above_hull_meV_per_atom": 19, "magnetic_order": "none"}, "notes_on_the_results": {"notes": ["No barrier is given for interstitial N, since the search in the learned potential failed to reach the saddle of a hop that may decide the barrier, and a second search, in PET-OMat, gave no sound path either. So DFT had no sound path to calculate. The search ran in the learned potential PET-MAD, in a supercell of 48 atoms that repeats every 8.7 Å, with the crystal's lattice held. The interstitial and its saddles were then relaxed again in a cell of 288 atoms (15.8 Å), whose energies are given. The interstitial can rest in several forms. Form A is at (0.25, 0.25, 0.38), with 1 Ta at 1.93 Å and 5 Mo at 1.94 to 2.18 Å. Form B, which is 0.67 eV higher, is at (0.25, 0.75, 0.39), with 4 Mo at 1.91 to 2.20 Å and 2 Ta at 2.21 Å. Energies are counted from the interstitial's lowest form. The interstitial's lowest hops are one from form A to form B, of 1.54 Å along a, with its saddle at 1.19 eV; one from form B to form B, of 1.79 Å along c, at 1.94 eV. Of 40 candidate hops, 5 were followed to a saddle, and 3 of those proved to be several hops in a row. As the potential relaxes them, without DFT, the hops that it followed to a saddle cross the crystal in the ab plane at 1.19 eV, which is at best an upper limit. That figure doesn't count as a value. Halfway along, and roughly relaxed by the potential in the smaller cell, one hop whose saddle wasn't reached lies at 3.63 eV. The search broke down there, so that is no result. Its band had its highest image at 28.08 eV when given up, which is no result either. The search was then repeated with PET-OMat as the potential. As the potential relaxes them, without DFT, the hops that it followed to a saddle cross the crystal in the ab plane at 1.62 eV, which is at best an upper limit. That figure doesn't count as a value. Halfway along, and roughly relaxed by the potential in the smaller cell, one hop whose saddle wasn't reached lies at 1.36 eV. The search broke down there, so that is no result. Its band had its highest image at 18.80 eV when given up, which is no result either. Every barrier, place, length and energy here, but the perfect crystal's, comes from structures that the learned potential relaxed and DFT didn't. Fixed settings of the search for hops, unless a run says otherwise: BFGS relaxes the defect's forms to 0.015 eV/Å or for 150 steps, whichever comes first. Each hop is first relaxed halfway along, in up to 5 of the roomiest ways past the atoms in between. Only hops that may bear on a barrier, and a few more, get a band, by one of those ways. Another way gets one only if its middle lies below that band's top, so a lower way can be missed. A band starts with 5 to 9 images between its ends, and has springs of 1 eV/Å² and the improved tangent. FIRE moves it to 0.3 eV/Å or for 25 steps, and then, with its top image climbing and looser limits for the others, to 0.04 eV/Å or for 80 steps. A band that passes a resting place is split there. A top image that hasn't settled is then moved on its own, by BFGS. A hop is given up if its ends relax to other places, if over 0.12 eV/Å is left on its top image, or if an atom jumps over 2.2 Å between images. In a larger cell BFGS relaxes each form and saddle to 0.01 eV/Å or for 110 steps, with a saddle kept from moving along its band. Any band still running 120 minutes into the search is stopped, and so is any relaxation at 180 minutes. Within one search, any second potential only recalculates the energies, with no atom moved, and its figures aren't given here."]}, "run_times": {"this_calculation": ["The learned potential PET-MAD, relaxations and nudged elastic bands for an interstitial's hops, then single points of the smaller cell in PET-OMat (49 atoms, at least 5 paths, minima and saddles relaxed again with 289 atoms): 88 min on 16 vCPUs (AMD EPYC).", "The learned potential PET-OMat, relaxations and nudged elastic bands for an interstitial's hops, then single points of the smaller cell in PET-MAD (49 atoms, at least 3 paths, minima and saddles relaxed again with 289 atoms): 51 min on 16 vCPUs (AMD EPYC).", "Together these used 37 vCPU-hours."]}}